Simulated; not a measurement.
{"formula": "K4UO2(CO3)3", "space_group": "C2/c", "property": "relaxed structure and formation energy", "method": {"name": "r²SCAN", "program": "dft", "known_error": "On compounds of Pa to Cm in our tests, with or without rVV10, it missed over 50 measured formation enthalpies by 0.07 to 0.08 eV per atom and 147 volumes by 2.2% on average."}, "notes": ["A learned potential took the relaxation's first steps, and DFT finished it. No distortion of lower symmetry was looked for, except any that an order of spins or orbitals brings, so the crystal may be unstable against one.", "The values with spin–orbit coupling rest on a further run, with no atom moved. All the others leave it out. With Pa to Cm we haven't tested the coupling's effect on the formation energy against measurement, and it can differ much between functionals and between programs.", "The hull is built from a list of measured and predicted phases of these elements, in the same method. Most of those were relaxed by a learned potential and then loosely by DFT, which in a few left the potential's cell as it was.", "In our tests the cohesive energies of Th to Cm missed by up to 1 eV per atom.", "A label such as K1 counts that element's sites, in the structure's order.", "The formation energy is relative to bcc K, α-U, graphite and O₂ molecules.", "Our list of phases has no other structure of this formula, so none was compared.", "Uranium has no stable isotope, so this crystal is radioactive.", "Where empty 5f levels set the gap, that in r²SCAN can be far narrower than a hybrid functional's, and we haven't tested it against measurement.", "With spin–orbit coupling a gap in r²SCAN is usually too narrow, so it needn't be nearer the real one than the gap without."], "values": {"formation_energy_eV_per_atom": -2.214, "energy_above_hull_meV_per_atom": 0, "cohesive_energy_eV_per_atom": 5.53, "band_gap_eV": 2.56, "gap_is_direct": true, "least_direct_gap_eV": 2.56, "density_g_per_cm3": 3.51, "volume_Å3_per_atom": 15.1, "magnetic_order": "none", "formation_energy_with_spin_orbit_eV_per_atom": -2.22, "band_gap_with_spin_orbit_eV": 2.37, "least_direct_gap_with_spin_orbit_eV": 2.37, "dimensions_of_bonding": 3, "is_polar": false, "nearest_neighbours_Å": {"C–O": 1.25, "U–O": 1.82, "K–O": 2.67}, "neighbours": {"K1 and K2": "9 O at 2.67 to 3.25 Å", "U": "8 O (2 at 1.82, 4 at 2.43 and 2 at 2.45 Å, the nearest two 179° apart) [distorted UO₈ hexagonal bipyramid]", "C1 and C2": "3 O at 1.25 to 1.31 Å", "O1": "1 C at 1.25 Å and 4 K (2 at 2.83 and 2 at 2.84 Å)", "O2, O3 and O4": "1 C at 1.31 Å, 1 U at 2.43 to 2.45 Å and 3 K at 2.74 to 3.09 Å", "O5": "1 U at 1.82 Å and 4 K at 2.79 to 3.25 Å", "O6": "1 C at 1.25 Å and 3 K (1 at 2.67, 1 at 2.75 and 1 at 2.87 Å)"}, "shortest_distances_of_other_pairs_Å": {"K–C": 3.22, "K–K": 3.49, "K–U": 3.79}, "lowest_mixture_of_other_formulas": [{"formula": "K2C2O5", "space_group": "P2_1", "share_of_atoms": 0.711, "formation_energy_eV_per_atom": -1.768, "structure_is_from": "our own calculations"}, {"formula": "K2U2O7", "space_group": "P2_1", "share_of_atoms": 0.289, "formation_energy_eV_per_atom": -3.075, "structure_is_from": "the Materials Project"}], "energy_above_that_mixture_meV_per_atom": -68}, "measured": ["Measured at an unlisted temperature: a = 10.238 Å, b = 9.193 Å, c = 12.211 Å and β = 95.11° (Skála et al., Mineralogy and Petrology, 2011; COD 9014340). The relaxed volume is 0.2% larger. In the measured cell, the relaxed fractional coordinates put every atom within 0.04 Å of its measured place.", "Measured: density 3.531 g/cm³ (agricolaite, calculated from X-ray cell, X-ray density).", "Measured: volume 15.06 Å³/atom (diffraction).", "Measured: volume 15.09 Å³/atom (diffraction).", "Measured: volume 15.11 Å³/atom (diffraction)."], "structure": {"cell": {"a": 10.241, "b": 9.197, "c": 12.228, "beta": 95.02}, "sites": [["K", "8f", 0.1042, 0.1823, 0.0437], ["K", "8f", 0.1844, 0.3476, 0.3448], ["U", "4e", 0, 0.6966, 0.25], ["C", "4e", 0, 0.0091, 0.25], ["C", "8f", 0.1249, 0.4606, 0.5845], ["O", "4e", 0, 0.1455, 0.25], ["O", "8f", 0.042, 0.0675, 0.6703], ["O", "8f", 0.0632, 0.4747, 0.1599], ["O", "8f", 0.103, 0.3204, 0.5773], ["O", "8f", 0.1642, 0.3016, 0.8192], ["O", "8f", 0.1992, 0.4742, 0.0257]], "relaxed_in": "r²SCAN", "before_relaxation": {"source": "a measured one from the Crystallography Open Database", "space_group": "C2/c", "cell": {"a": 10.238, "b": 9.193, "c": 12.211, "beta": 95.11}, "sites": [["K", "8f", 0.1022, 0.1805, 0.0438], ["K", "8f", 0.1839, 0.3458, 0.347], ["U", "4e", 0, 0.6945, 0.25], ["C", "4e", 0, 0.0072, 0.25], ["C", "8f", 0.1278, 0.4618, 0.586], ["O", "4e", 0, 0.1431, 0.25], ["O", "8f", 0.0423, 0.0704, 0.6706], ["O", "8f", 0.0648, 0.4733, 0.1611], ["O", "8f", 0.1042, 0.322, 0.5783], ["O", "8f", 0.1619, 0.3034, 0.8205], ["O", "8f", 0.2016, 0.4733, 0.0279]]}}, "notes_on_the_results": {"notes": ["Through its 8 O, U shares edges with 3 C. Through its 3 O, each C shares an edge with 1 U. That count leaves out K.", "The relaxed crystal is itself among the listed phases, one from the Materials Project, and the Materials Project or the COD lists a sample in its space group.", "No moments survive from a start with parallel spins.", "The band gap is direct, at Γ. The conduction bands are as low at the zone-boundary point k = (0.5, 0.5, −0.5), to within 0.01 eV. Here k is in the reciprocal axes of the conventional cell."]}, "run_times": {"relaxation_and_ground_state": ["The learned potential PET-OMat, first guess at the structure, which DFT may not use (38 atoms): 8 s on 4 vCPUs (AMD EPYC).", "r²SCAN single point, 2 runs (38 atoms): 24 s (72 k-points) and 31 s (16 k-points, spin-polarised) on 16 vCPUs (AMD EPYC).", "r²SCAN single point (38 atoms, 16 k-points): 29 s on 4 vCPUs (AMD EPYC).", "r²SCAN relaxation (38 atoms, 16 k-points, 12 steps): 92 s on 16 vCPUs (AMD EPYC).", "r²SCAN single point with band energies, 2 runs (38 atoms, 16 k-points): 20 s (bands at 31 k-points) and 28 s (bands at 52 k-points) on 16 vCPUs (AMD EPYC).", "r²SCAN+SOC single point with band energies, 2 runs (38 atoms, 16 k-points): 2.8 min (bands at 12 k-points) and 25 min (with a search for the band edges over many further k-points) on 16 vCPUs (AMD EPYC).", "Together these used 8.4 vCPU-hours."]}}